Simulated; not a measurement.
{"formula": "Ba2PdInO6", "space_group": "Fm-3m", "property": "magnetic ground state among collinear orders", "method": {"name": "r²SCAN", "program": "dft", "known_error": "On oxides and halides that come out as metals without a U in our tests, it told rightly whether a magnet has a net moment or is an antiferromagnet in 25 of 44, and gave moments to 32 of 38 that have no magnetic order. Its competing phases and elements may have used any of our builds. Put on one zero, their energies agreed within 0.13 meV per atom in nine of ten, but about one magnetic run in fifty ended in another state."}, "notes": ["The moments are spins alone, and a site's is that within a sphere whose radius is about 0.4 of its atom's shortest bond.", "Without a U, r²SCAN can turn an insulating oxide or halide with moments into a metal.", "r²SCAN can give a metal moments that are too large, or that the real one lacks, and can choose the wrong order."], "caution": "Some of these results are doubtful; see the notes after them.", "values": {"magnetic_order": "ferromagnetic", "kind_of_order_is_decided_in_this_method": true, "net_moment_μB_per_formula_unit": 1.0, "magnetisation_T": 0.084, "site_moments_μB": {"Pd": 0.28, "O": 0.1}, "spin_polarisation_at_fermi_level_percent": -99, "whole_band_gap_of_the_insulating_spin_eV": 0.6, "list_of_orders": [{"order": "parallel spins", "energy_meV_per_magnetic_atom": 0}, {"order": "spins opposed in 1/4 of the Pd–Pd pairs at 5.82 Å", "energy_meV_per_magnetic_atom": 18.9}, {"order": "spins opposed in half of the Pd–Pd pairs at 5.82 Å", "energy_meV_per_magnetic_atom": 35}, {"order": "spins opposed in 2/3 of the Pd–Pd pairs at 5.82 Å", "energy_meV_per_magnetic_atom": 38}]}, "structure": {"cell": {"a": 8.227}, "sites": [["Ba", "8c", 0.25, 0.25, 0.25], ["Pd", "4a", 0, 0, 0], ["In", "4b", 0.5, 0.5, 0.5], ["O", "24e", 0.2414, 0, 0]], "relaxed_in": "r²SCAN", "starting_structure": "a calculated one from the Alexandria database"}, "ground_state": {"method": "r²SCAN", "program": "dft", "energy_above_hull_meV_per_atom": 73}, "notes_on_the_results": {"notes": ["By their coarse meshes of k-points, the list's energies can be several meV off.", "The polarisation is averaged over about 0.1 eV, and is negative since it favours the minority spin.", "This is the lowest state found from nine collinear starts. The list's distances and energies, per Pd, are from rougher runs with fewer k-points, on the structure relaxed from parallel spins. With the full k-points, and relaxed only where that promised a gain, the best other state of short period (spins opposed in half of the pairs at 5.82 Å) lies 35 meV per Pd higher. An order that turns over less often, as with two layers up and two down, or unevenly, as with one spin in four, lies closer to parallel spins, at +18.2 meV per Pd with the full k-points, but isn't counted as the best other state. The list leaves out the state without moments, which lies at +45.", "The Pd ions lie on a symmetry axis and, by a rough count from the net moment, may have their d level partly filled. Uniform strains that split it led to no clearly lower state, but no run started from a Jahn–Teller distortion that alternates from ion to ion. So r²SCAN could have missed a gap that needs such a distortion, or an order of the orbitals or charges.", "It is a half-metal, with its gap in the majority spin."]}}